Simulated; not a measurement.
{"formula": "Mg3Fe3(PO4)4", "space_group": "P1", "property": "relaxed structure and formation energy", "method": {"name": "r²SCAN+U (U = 2.5 eV on Fe)", "program": "dft", "known_error": "On oxides and halides with a U in our tests, it missed measured formation enthalpies by 0.03 eV per atom and volumes by 1% on average. Its competing phases and elements may have used any of our builds. Put on one zero, their energies agreed within 0.13 meV per atom in nine of ten, but about one magnetic run in fifty ended in another state."}, "notes": ["A learned potential took the relaxation's first steps, and DFT finished it. No distortion of lower symmetry was looked for, except any that an order of spins or orbitals brings, so the crystal may be unstable against one.", "The hull is built from a list of measured and predicted phases of these elements, in the same method. Most of those were relaxed by a learned potential and then loosely by DFT, which in a few left the potential's cell as it was.", "The energies of the metals with a U, and of O₂, F₂ and Cl₂, each have a shift that is fitted to measured formation enthalpies.", "A label such as Mg1 counts that element's sites, in the structure's order.", "The formation energy is relative to hcp Mg, Fe's fitted energy, black P (measured enthalpies usually start from red P or else from white P, which lies higher) and O₂'s fitted energy.", "Our list of phases has no other structure of this formula, so none was compared.", "In our tests on oxides, the gap in r²SCAN with a U missed measured ones by 0.5 eV on average, and was about as often too wide as too narrow.", "r²SCAN+U can choose the wrong magnetic order, or give one to a crystal that really has none."], "caution": "Some of these results are doubtful; see the notes after them.", "values": {"formation_energy_eV_per_atom": -2.544, "energy_above_hull_meV_per_atom": 7, "band_gap_eV": 3.29, "gap_is_direct": false, "least_direct_gap_eV": 3.32, "density_g_per_cm3": 3.17, "volume_Å3_per_atom": 12.48, "magnetic_order": "ferrimagnetic", "kind_of_order_is_decided_in_this_method": false, "net_moment_μB_per_formula_unit": 4.0, "dimensions_of_bonding": 3, "is_polar": true, "nearest_neighbours_Å": {"P–O": 1.53, "Mg–O": 1.97, "Fe–O": 1.99}, "neighbours": {"Mg1 and Mg3": "6 O at 2.02 to 2.19 Å [MgO₆ octahedron, angles 81 to 98°]", "Mg2": "5 O at 1.97 to 2.13 Å", "Fe1, Fe2 and Fe3": "5 O at 1.99 to 2.24 Å", "P1, P2, P3 and P4": "4 O at 1.53 to 1.55 Å", "O1, O2, O3, O10, O11, O14, O15 and O16": "1 P at 1.53 to 1.55 Å, 1 Fe at 2.04 to 2.24 Å and 1 Mg at 1.97 to 2.19 Å", "O4, O5 and O12": "1 P at 1.54 Å, 1 Fe at 1.99 Å and 1 Mg at 2.14 to 2.16 Å", "O6, O7 and O13": "1 P at 1.53 to 1.55 Å and 2 Mg at 1.99 to 2.17 Å", "O8 and O9": "1 P at 1.54 Å and 2 Fe at 2.03 to 2.07 Å"}, "shortest_distances_of_other_pairs_Å": {"Mg–Mg": 3.08, "Mg–Fe": 3.08, "Fe–Fe": 3.14}, "lowest_mixture_of_other_formulas": [{"formula": "Fe3(PO4)2", "space_group": "P2_1/c", "share_of_atoms": 0.5, "formation_energy_eV_per_atom": -2.156, "structure_is_from": "the Materials Project"}, {"formula": "Mg3(PO4)2", "space_group": "P2_1/c", "share_of_atoms": 0.5, "formation_energy_eV_per_atom": -2.946, "structure_is_from": "the Materials Project"}], "energy_above_that_mixture_meV_per_atom": 7}, "structure": {"cell": {"a": 5.141, "b": 7.62, "c": 8.31, "alpha": 90.2, "beta": 90.29, "gamma": 94.63}, "sites": [["Mg", "1a", 0, 0, 0], ["Mg", "1a", 0.0946, 0.1108, 0.6477], ["Mg", "1a", 0.503, 0.4981, 0.5016], ["Fe", "1a", 0.4134, 0.377, 0.1477], ["Fe", "1a", 0.5943, 0.6167, 0.8557], ["Fe", "1a", 0.9155, 0.8812, 0.3553], ["P", "1a", 0.0415, 0.6985, 0.6935], ["P", "1a", 0.4651, 0.7986, 0.1927], ["P", "1a", 0.5381, 0.1983, 0.8059], ["P", "1a", 0.9672, 0.2989, 0.3121], ["O", "1a", 0.0483, 0.2378, 0.1423], ["O", "1a", 0.0621, 0.8596, 0.5821], ["O", "1a", 0.1823, 0.4389, 0.3639], ["O", "1a", 0.2008, 0.8801, 0.1949], ["O", "1a", 0.3067, 0.6189, 0.6949], ["O", "1a", 0.3148, 0.0645, 0.8587], ["O", "1a", 0.4469, 0.2593, 0.6385], ["O", "1a", 0.4419, 0.6381, 0.0792], ["O", "1a", 0.5633, 0.3557, 0.9238], ["O", "1a", 0.5517, 0.7422, 0.363], ["O", "1a", 0.6812, 0.9345, 0.1361], ["O", "1a", 0.7001, 0.3762, 0.3096], ["O", "1a", 0.8011, 0.1165, 0.8016], ["O", "1a", 0.8254, 0.5621, 0.6365], ["O", "1a", 0.958, 0.7555, 0.8642], ["O", "1a", 0.9537, 0.1434, 0.4302]], "relaxed_in": "r²SCAN+U (U = 2.5 eV on Fe)", "before_relaxation": {"source": "a calculated one from the Materials Project", "space_group": "P1", "cell": {"a": 5.177, "b": 7.75, "c": 8.447, "alpha": 90.09, "beta": 90.11, "gamma": 94.29}, "sites": [["Mg", "1a", 0, 0, 0], ["Mg", "1a", 0.0916, 0.1092, 0.6473], ["Mg", "1a", 0.5012, 0.4975, 0.5016], ["Fe", "1a", 0.415, 0.38, 0.148], ["Fe", "1a", 0.5892, 0.6143, 0.8548], ["Fe", "1a", 0.916, 0.8838, 0.3554], ["P", "1a", 0.0353, 0.6995, 0.6934], ["P", "1a", 0.469, 0.7985, 0.1931], ["P", "1a", 0.5331, 0.1986, 0.8054], ["P", "1a", 0.9699, 0.298, 0.3119], ["O", "1a", 0.0511, 0.2375, 0.1431], ["O", "1a", 0.0538, 0.8594, 0.5825], ["O", "1a", 0.1844, 0.4369, 0.3625], ["O", "1a", 0.2023, 0.8776, 0.1935], ["O", "1a", 0.3013, 0.62, 0.6934], ["O", "1a", 0.3124, 0.0633, 0.8565], ["O", "1a", 0.4433, 0.2585, 0.6387], ["O", "1a", 0.4525, 0.6397, 0.0802], ["O", "1a", 0.5499, 0.3546, 0.9222], ["O", "1a", 0.553, 0.7419, 0.3625], ["O", "1a", 0.6841, 0.9349, 0.1386], ["O", "1a", 0.7019, 0.375, 0.3105], ["O", "1a", 0.7996, 0.1202, 0.8029], ["O", "1a", 0.8195, 0.5643, 0.6376], ["O", "1a", 0.9524, 0.756, 0.863], ["O", "1a", 0.9581, 0.1436, 0.4293]]}}, "notes_on_the_results": {"notes": ["Through its 6 O, Mg1 shares edges with 1 Mg and 1 Fe, and corners with 2 Fe and 6 P. Through its 5 O, Mg2 shares edges with 1 Mg, 1 Fe and 1 P, and corners with 1 Mg (Mg–O–Mg 123°) and 3 P. Through its 6 O, Mg3 shares edges with 2 Fe, and corners with 1 Mg (Mg–O–Mg 123°), 1 Fe and 6 P. Through their 5 O, Fe1 and Fe2 each share edges with 1 Mg, 1 Fe and 1 P, and corners with 1 Mg and 3 P. Through its 5 O, Fe3 shares edges with 2 Mg and 1 P, and corners with 1 Mg and 3 P. Through their 4 O, P1 and P4 each share an edge with 1 Fe, and corners with 4 Mg and 2 Fe. Through its 4 O, P2 shares an edge with 1 Fe, and corners with 3 Mg and 3 Fe. Through its 4 O, P3 shares an edge with 1 Mg, and corners with 4 Mg and 2 Fe.", "The magnetic order is undecided, since the lowest states are too close to rank with confidence.", "Occupations of the d shells' natural orbitals, out of 1 for each spin, with U = 2.5 eV on Fe: Fe1, majority 1.00 × 3, 0.99 × 2 and minority 0.99, 0.10, 0.07, 0.06, 0.03; Fe2, majority 1.00 × 3, 0.99 × 2 and minority 0.99, 0.11, 0.07, 0.06, 0.03; Fe3, majority 1.00 × 3, 0.99 × 2 and minority 0.99, 0.11, 0.07, 0.06, 0.03.", "The electrons with a U may settle in several states, and this is the lowest that a search found in this cell.", "The band gap runs from the top of the valence bands at the zone-boundary point k = (−0.5, 0.5, 0.5) in the minority spin to the bottom of the conduction bands at Γ in the other. The least direct gap within one spin lies at Γ. Here k is in the reciprocal axes of the conventional cell."]}, "run_times": {"relaxation_and_ground_state": ["The learned potential PET-OMat, first guess at the structure, which DFT may not use (26 atoms): 11 s on 4 vCPUs (AMD EPYC).", "r²SCAN+U single point, 47 runs (spin-polarised): from 11 s (26 atoms, 18 k-points, light settings) to 3.3 min (52 atoms, 72 k-points) on 16 vCPUs (AMD EPYC), summing to 28 min.", "r²SCAN+U single point (26 atoms, 32 k-points, light settings): 29 s on 4 vCPUs (AMD EPYC).", "r²SCAN+U search for the lowest filling of the orbitals, 2 runs (26 atoms, 8 k-points, spin-polarised, light settings): 42 s to 3.1 min each on 4 vCPUs (AMD EPYC).", "r²SCAN+U relaxation (26 atoms, 32 k-points, spin-polarised, 6 steps): 54 s on 16 vCPUs (AMD EPYC).", "r²SCAN+U single point with band energies, 2 runs (26 atoms, 144 k-points, spin-polarised): 64 s (bands at 29 k-points) and 1.9 min (bands at 132 k-points) on 16 vCPUs (AMD EPYC).", "Together these used 8.7 vCPU-hours."]}}